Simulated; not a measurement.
{"formula": "Pd2OF2", "space_group": "I4_1/amd", "property": "Seebeck coefficient against doping and temperature", "of": {"carriers": "electrons"}, "method": {"name": "Boltzmann equation at a constant relaxation time, on HSE06's bands with spin–orbit coupling, as our own script fitted them to its levels and r²SCAN's", "program": "The DFT code and BoltzTraP2 26.3.1", "known_error": "In our only tests with gaps over 1 eV in r²SCAN, on three oxides and TiCoSb, whose gaps reach 2.2 eV, it fell short of all 14 measured coefficients, typically by a third."}, "notes": ["BoltzTraP2 interpolated the bands from 164 k-points that symmetry leaves distinct, and misses further points near the edges by about 1 meV.", "Each mass is that of one parabolic band with as many electrons and the same conductivity or Seebeck coefficient.", "The values without an axis are for grains of all orientations side by side.", "While one sign of carrier conducts, the coefficient depends on how the relaxation time changes with energy, and not on its length. The second set of values has scattering in proportion to the density of states, which in doped crystals missed measurements by more, nearly always falling short, and sometimes had the wrong sign.", "Doping only moves the Fermi level in the static crystal's bands, which is crude at 10²¹ per cm³. Phonon drag and polarons are left out, and whether the crystal can be so doped or so heated isn't calculated.", "The remaining notes are on the crystal's structure and ground state.", "In our tests on compounds of Rh, Ir, Pd, Pt or Au with oxygen or a halogen, the gap in r²SCAN was typically 30 to 50% narrower than HSE06's, which may itself be too wide."], "caution": "Some of these results are doubtful; see the notes after them.", "structure": {"origin_choice": 2, "cell": {"a": 6.005, "c": 10.413}, "sites": [["Pd", "8c", 0, 0, 0], ["O", "4a", 0, 0.75, 0.125], ["F", "8e", 0, 0.25, 0.1309]], "relaxed_in": "r²SCAN", "starting_structure": "a calculated one from the Open Quantum Materials Database"}, "values": {"net_doping_per_cm3": [1e+18, 1e+19, 1e+20, 1e+21], "seebeck_coefficient_microvolt_per_K": {"300 K": [-719, -520, -321, -122], "600 K": [-771, -573, -374, -174], "900 K": [-795, -597, -398, -196]}, "seebeck_coefficient_with_scattering_by_density_of_states_microvolt_per_K": {"300 K": [-726, -528, -329, -126], "600 K": [-772, -574, -374, -171], "900 K": [-791, -592, -393, -189]}, "seebeck_coefficient_by_axis_microvolt_per_K": {"a": {"300 K": [-741, -542, -343, -140], "600 K": [-792, -594, -395, -191], "900 K": [-813, -615, -416, -212]}, "c": {"300 K": [-709, -510, -311, -112], "600 K": [-759, -561, -362, -162], "900 K": [-783, -585, -386, -184]}}, "conductivity_over_relaxation_time_1e18_per_ohm_m_s": {"300 K": [0.0094, 0.094, 0.94, 10], "600 K": [0.01, 0.1, 1.0, 10], "900 K": [0.01, 0.1, 1.0, 10]}, "conductivity_over_relaxation_time_by_axis_1e18_per_ohm_m_s": {"a": {"300 K": [0.0044, 0.044, 0.44, 5.4], "600 K": [0.0056, 0.056, 0.57, 6.3], "900 K": [0.0062, 0.062, 0.62, 6.5]}, "c": {"300 K": [0.019, 0.19, 1.9, 19], "600 K": [0.019, 0.19, 1.9, 19], "900 K": [0.018, 0.18, 1.8, 18]}}, "fermi_level_above_the_conduction_band_bottom_eV": {"300 K": [-0.16, -0.1, -0.04, 0.04], "600 K": [-0.36, -0.24, -0.12, 0.03], "900 K": [-0.57, -0.39, -0.21, 0.0]}, "conductivity_mass_in_electron_masses": {"300 K": [3.0, 3.0, 3.0, 2.8], "600 K": [2.8, 2.8, 2.8, 2.7], "900 K": [2.8, 2.8, 2.8, 2.7]}, "seebeck_mass_in_electron_masses": {"300 K": [5.7, 5.7, 5.6, 4.6], "600 K": [4.3, 4.3, 4.3, 3.8], "900 K": [3.5, 3.5, 3.4, 3.1]}, "highest_power_factor_over_relaxation_time_1e10_W_per_m_K2_s": {"300 K": 16, "600 K": 32, "900 K": 39}, "doping_at_that_power_factor_per_cm3": {"300 K": 6e+20, "600 K": 1e+21, "900 K": 1e+21}, "seebeck_coefficient_at_that_power_factor_microvolt_per_K": {"300 K": -165, "600 K": -174, "900 K": -196}, "gap_of_these_bands_eV": 2.87}, "ground_state": {"method": "r²SCAN", "program": "dft", "energy_above_hull_meV_per_atom": 109, "magnetic_order": "none"}, "notes_on_the_results": {"notes": ["The bands are r²SCAN's, corrected by a fit to HSE06's own levels at 38 k-points. Near the edges the fit misses a point that is left out of it by about 8 meV, on average.", "The bands have a gap of 2.87 eV, against a gap of 1.19 eV in r²SCAN with spin–orbit coupling.", "Within 0.3 eV of their bottom, the conduction bands have minima at Γ (one valley). Near the valence band's top the fit misses one of HSE06's own levels by 38 meV.", "The highest power factor is sought among the dopings of 10¹⁷ to 10²¹ per cm³ that give the coefficient the carriers' own sign, and leave the Fermi level within 0.5 eV of the gap. At 600 and 900 K it is still rising at one of those limits.", "The remaining notes are on the crystal's structure and ground state.", "The crystal's relaxation began in space group Fddd with 10 atoms in the primitive cell, and ended within 0.03 Å of the higher symmetry of space group I4_1/amd."]}, "run_times": {"this_property": ["r²SCAN+SOC single point with band energies, 4 runs (10 atoms, 4×4×4 k-mesh): from 11 s (bands at 71 k-points) to 16 s (bands at 46 k-points) on 16 vCPUs, summing to 54 s.", "Gaussian-process model of a hybrid's correction to the bands, 3 runs: 2 s each on 4 vCPUs (Intel Xeon), summing to 6 s.", "HSE06+SOC single point with band energies, 2 runs (10 atoms, 3×3×3 k-mesh, light settings): 63 s (bands at 18 k-points) and 92 s (bands at 12 k-points) on 16 vCPUs.", "BoltzTraP2, band interpolation and Boltzmann transport (10 atoms, 14 bands, 164 irreducible k-points): 7 s on 4 vCPUs (Intel Xeon).", "BoltzTraP2, band interpolation and search for valleys (10 atoms, 14 bands, 164 irreducible k-points): 2 s on 4 vCPUs (Intel Xeon).", "Together these used 57 vCPU-minutes."]}}